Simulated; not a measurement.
{"series": "Permittivity and gap: perovskite SrTiO₃ with 1 M for Ti in 4 formula units, as a (001) film at −2% biaxial strain", "what_changes": "M", "about": "These values are gathered from the members' own records, and the series may have further members that aren't given here. A pair of members is compared in the methods that have both. The methods disagree on it if two put it in opposite orders, each by more than any stated margin, and it's otherwise too close to tell if one is within that margin. Signs are counted likewise. A percentage is null where the mean size is within the margin. Agreement between methods doesn't show that they're right.", "quantities": [{"quantity": "1000 over the static permittivity normal to the film", "methods_and_checks": ["DFT in VASP at 0 K, in small ordered cells, from structures that the learned potential PET-MAD proposed. Each functional has its own relaxations. A ferroelectric cell's permittivity is that of one frozen domain. So a dopant or strain that makes it more polar can lower it here, and yet raise it at room temperature, by bringing the Curie point nearer. No such permittivity has a check against measurements. Of the checks against measurements that bear on such cells, r²SCAN+rVV10 passed 2 and missed 4, as the members' records say. It missed the check of changes with doping and alloying. A doped cell is one arrangement in one shape of cell, either of which can decide the sign of a change. Undoped SrTiO₃ is slightly ferroelectric here in r²SCAN+rVV10 and PBEsol, but not in the LDA, so a change that undoes this can raise its permittivity. The real crystal isn't polar even when cold, because of its ions' quantum motion, which is left out here."], "members": [{"member": "Hf", "note": "By formal charges, its ions' shifts give a polarisation in µC/cm² of 11.2 in r²SCAN+rVV10, 11.7 in PBEsol and 10.1 in the LDA. Its own record lists a doubt.", "r²SCAN+rVV10": 25.0, "PBEsol": 24.3, "LDA": 23.7}, {"member": "Zr", "note": "By formal charges, its ions' shifts give a polarisation in µC/cm² of 11.9 in r²SCAN+rVV10, 12.3 in PBEsol and 10.8 in the LDA. Its own record lists a doubt.", "r²SCAN+rVV10": 24.5, "PBEsol": 23.6, "LDA": 24.0}], "agreement": {"margin": 0.4, "all methods": {"on_each_member's_sign": {"agree": 2, "disagree": 0}, "on_each_pair's_order": {"agree": 0, "disagree": 0, "too_close_to_tell": 1}}, "PBEsol against r²SCAN+rVV10": {"on_each_member's_sign": {"agree": 2, "disagree": 0}, "on_each_pair's_order": {"agree": 1, "disagree": 0}, "mean_difference": -0.8, "mean_absolute_difference_as_percent_of_the_mean_size": 3.2, "mean_absolute_difference_in_changes_between_members_as_percent_of_their_mean_size": 40.0}, "LDA against r²SCAN+rVV10": {"on_each_member's_sign": {"agree": 2, "disagree": 0}, "on_each_pair's_order": {"agree": 0, "disagree": 0, "too_close_to_tell": 1}, "mean_difference": -0.9, "mean_absolute_difference_as_percent_of_the_mean_size": 3.6, "mean_absolute_difference_in_changes_between_members_as_percent_of_their_mean_size": 160.0}}}, {"quantity": "1000 over the mean static permittivity", "methods_and_checks": ["DFT in VASP at 0 K, in small ordered cells, from structures that the learned potential PET-MAD proposed. Each functional has its own relaxations. A ferroelectric cell's permittivity is that of one frozen domain. So a dopant or strain that makes it more polar can lower it here, and yet raise it at room temperature, by bringing the Curie point nearer. No such permittivity has a check against measurements. Of the checks against measurements that bear on such cells, r²SCAN+rVV10 passed 2 and missed 4, as the members' records say. It missed the check of changes with doping and alloying. A doped cell is one arrangement in one shape of cell, either of which can decide the sign of a change. Undoped SrTiO₃ is slightly ferroelectric here in r²SCAN+rVV10 and PBEsol, but not in the LDA, so a change that undoes this can raise its permittivity. The real crystal isn't polar even when cold, because of its ions' quantum motion, which is left out here."], "members": [{"member": "Hf", "note": "By formal charges, its ions' shifts give a polarisation in µC/cm² of 11.2 in r²SCAN+rVV10, 11.7 in PBEsol and 10.1 in the LDA. Its own record lists a doubt.", "r²SCAN+rVV10": 13.2, "PBEsol": 10.2, "LDA": 14.4}, {"member": "Zr", "note": "By formal charges, its ions' shifts give a polarisation in µC/cm² of 11.9 in r²SCAN+rVV10, 12.3 in PBEsol and 10.8 in the LDA. Its own record lists a doubt.", "r²SCAN+rVV10": 11.8, "PBEsol": 8.9, "LDA": 13.3}], "agreement": {"margin": 0.4, "all methods": {"on_each_member's_sign": {"agree": 2, "disagree": 0}, "on_each_pair's_order": {"agree": 1, "disagree": 0}}, "PBEsol against r²SCAN+rVV10": {"on_each_member's_sign": {"agree": 2, "disagree": 0}, "on_each_pair's_order": {"agree": 1, "disagree": 0}, "mean_difference": -2.95, "mean_absolute_difference_as_percent_of_the_mean_size": 23.6, "mean_absolute_difference_in_changes_between_members_as_percent_of_their_mean_size": 7.1}, "LDA against r²SCAN+rVV10": {"on_each_member's_sign": {"agree": 2, "disagree": 0}, "on_each_pair's_order": {"agree": 1, "disagree": 0}, "mean_difference": 1.35, "mean_absolute_difference_as_percent_of_the_mean_size": 10.8, "mean_absolute_difference_in_changes_between_members_as_percent_of_their_mean_size": 21.4}}}, {"quantity": "the permittivity between fields of ±1 MV/cm normal to the film", "methods_and_checks": ["DFT in VASP at 0 K, in small ordered cells, from structures that the learned potential PET-MAD proposed. Each functional has its own relaxations. Of the checks against measurements that bear on such cells, r²SCAN+rVV10 passed none and missed 1, as the members' records say. A doped cell is one arrangement in one shape of cell, either of which can decide the sign of a change."], "members": [{"member": "Hf", "note": "Its own record lists a doubt.", "r²SCAN+rVV10": 40.2, "PBEsol": 41.3, "LDA": 43.1}, {"member": "Zr", "note": "Its own record lists a doubt.", "r²SCAN+rVV10": 40.9, "PBEsol": 42.4, "LDA": 42.0}], "agreement": {"margin": 1.2, "all methods": {"on_each_member's_sign": {"agree": 2, "disagree": 0}, "on_each_pair's_order": {"agree": 0, "disagree": 0, "too_close_to_tell": 1}}, "PBEsol against r²SCAN+rVV10": {"on_each_member's_sign": {"agree": 2, "disagree": 0}, "on_each_pair's_order": {"agree": 0, "disagree": 0, "too_close_to_tell": 1}, "mean_difference": 1.3, "mean_absolute_difference_as_percent_of_the_mean_size": 3.2, "mean_absolute_difference_in_changes_between_members_as_percent_of_their_mean_size": null}, "LDA against r²SCAN+rVV10": {"on_each_member's_sign": {"agree": 2, "disagree": 0}, "on_each_pair's_order": {"agree": 0, "disagree": 0, "too_close_to_tell": 1}, "mean_difference": 2.0, "mean_absolute_difference_as_percent_of_the_mean_size": 4.9, "mean_absolute_difference_in_changes_between_members_as_percent_of_their_mean_size": null}}}, {"quantity": "the gap, in eV", "methods_and_checks": ["DFT in VASP at 0 K, in small ordered cells, from structures that the learned potential PET-MAD proposed. Each functional has its own relaxations, but for the hybrids and any G₀W₀, which are on the r²SCAN+rVV10 structures. Of the checks against measurements that bear on such cells, HSE06 passed 1 and missed none, as the members' records say. A doped cell is one arrangement in one shape of cell, either of which can decide the sign of a change."], "members": [{"member": "Hf", "note": "Its own record lists a doubt.", "r²SCAN+rVV10": 2.53, "PBEsol": 2.15, "LDA": 2.17, "HSE06": 3.67, "dielectric-dependent hybrid": 3.76}, {"member": "Zr", "note": "Its own record lists a doubt.", "r²SCAN+rVV10": 2.52, "PBEsol": 2.14, "LDA": 2.17, "HSE06": 3.66, "dielectric-dependent hybrid": 3.73}], "agreement": {"margin": 0.02, "all methods": {"on_each_member's_sign": {"agree": 2, "disagree": 0}, "on_each_pair's_order": {"agree": 0, "disagree": 0, "too_close_to_tell": 1}}, "PBEsol against r²SCAN+rVV10": {"on_each_member's_sign": {"agree": 2, "disagree": 0}, "on_each_pair's_order": {"agree": 0, "disagree": 0, "too_close_to_tell": 1}, "mean_difference": -0.38, "mean_absolute_difference_as_percent_of_the_mean_size": 15.0, "mean_absolute_difference_in_changes_between_members_as_percent_of_their_mean_size": null}, "LDA against r²SCAN+rVV10": {"on_each_member's_sign": {"agree": 2, "disagree": 0}, "on_each_pair's_order": {"agree": 0, "disagree": 0, "too_close_to_tell": 1}, "mean_difference": -0.355, "mean_absolute_difference_as_percent_of_the_mean_size": 14.1, "mean_absolute_difference_in_changes_between_members_as_percent_of_their_mean_size": null}, "HSE06 against r²SCAN+rVV10": {"on_each_member's_sign": {"agree": 2, "disagree": 0}, "on_each_pair's_order": {"agree": 0, "disagree": 0, "too_close_to_tell": 1}, "mean_difference": 1.14, "mean_absolute_difference_as_percent_of_the_mean_size": 45.1, "mean_absolute_difference_in_changes_between_members_as_percent_of_their_mean_size": null}, "dielectric-dependent hybrid against r²SCAN+rVV10": {"on_each_member's_sign": {"agree": 2, "disagree": 0}, "on_each_pair's_order": {"agree": 0, "disagree": 0, "too_close_to_tell": 1}, "mean_difference": 1.22, "mean_absolute_difference_as_percent_of_the_mean_size": 48.3, "mean_absolute_difference_in_changes_between_members_as_percent_of_their_mean_size": null}}}]}